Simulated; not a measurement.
{"formula": "NbRh5Zn4", "space_group": "P4/mmm", "property": "electric field gradients and quadrupole couplings", "method": {"name": "r²SCAN", "program": "dft", "known_error": "In our tests on 74 crystals, 83 quadrupole couplings of various elements lay typically 10% from the measured ones, and within 25% four times in five, though small ones can be far off."}, "notes": ["The gradients are for atoms at rest. Vzz is the tensor's principal value of largest size. A coupling is the size of eQVzz/h, for the isotope's tabulated quadrupole moment Q (Stone, IAEA, INDC(NDS)-0833, 2021). A site's number counts its element's sites in the structure's order."], "structure": {"cell": {"a": 3.071, "c": 14.743}, "sites": [["Nb", "1a", 0, 0, 0], ["Rh", "1d", 0.5, 0.5, 0.5], ["Rh", "2h", 0.5, 0.5, 0.1047], ["Rh", "2h", 0.5, 0.5, 0.303], ["Zn", "2g", 0, 0, 0.2103], ["Zn", "2g", 0, 0, 0.4027]], "relaxed_in": "r²SCAN", "starting_structure": "a calculated one from the Alexandria database"}, "values": {"sites": {"Nb": {"Vzz_1e21_V_per_m2": 5.11, "asymmetry": 0.0, "Vzz_axis": "along c", "isotope": "93Nb", "quadrupole_coupling_size_MHz": 39.5, "highest_NQR_line_MHz": 6.59}, "Rh1": {"Vzz_1e21_V_per_m2": -1.4, "asymmetry": 0.0}, "Rh2": {"Vzz_1e21_V_per_m2": -3.89, "asymmetry": 0.0}, "Rh3": {"Vzz_1e21_V_per_m2": -0.58, "asymmetry": 0.0}, "Zn1": {"Vzz_1e21_V_per_m2": 0.07, "asymmetry": 0.0, "isotope": "67Zn", "quadrupole_coupling_size_MHz": 0.213, "highest_NQR_line_MHz": 0.064}, "Zn2": {"Vzz_1e21_V_per_m2": -0.16, "asymmetry": 0.0, "isotope": "67Zn", "quadrupole_coupling_size_MHz": 0.485, "highest_NQR_line_MHz": 0.145}}}, "ground_state": {"method": "r²SCAN", "program": "dft", "energy_above_hull_meV_per_atom": 94, "magnetic_order": "none"}, "notes_on_the_results": {"notes": ["By Löwdin's projections, Nb's d orbitals hold 4.14 electrons, and dxy + dx²−y² − (dxz + dyz)/2 − dz² is +0.13, with z along the axis of Vzz. These counts move charge from anions to cations, so they compare only between sites with like neighbours, and to about 0.03 electron. A positive imbalance makes Vzz more positive, but uneven p orbitals, which aren't counted, often outweigh it.", "At Rh1, Rh2, Rh3, Zn1 and Zn2, a coarser mesh of k-points may change the gradient by up to a quarter, or by 0.04 × 10²¹ V/m² where it is small."]}, "run_times": {"this_property": ["r²SCAN single point with electric field gradients (10 atoms, 2,888 k-points): 23 s on 16 vCPUs (AMD EPYC).", "r²SCAN single point with electric field gradients (10 atoms, 1,350 k-points): 43 s on 4 vCPUs (AMD EPYC).", "r²SCAN single point (10 atoms, 676 k-points): 34 s on 4 vCPUs (AMD EPYC).", "Together these used 11 vCPU-minutes."]}}